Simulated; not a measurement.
{"subject": "Diffusion of F along the coincidence interface of Ir(111) with N-terminated WC-type TaN(0001)", "series": ["Solutes and the host's own atoms diffusing along the coincidence interface of Ir(111) with N-terminated WC-type TaN(0001), in which the moving element changes", "Diffusion of F along interfaces of Ir (fcc), in which the liner or cap changes"], "method": "Plane-wave PAW r²SCAN, at a cutoff of 570 eV, with no spin–orbit coupling, zero-point energy, tunnelling or entropy. The periodic cell has 184 sites and one defect, 10.9 Å from its images. Its size is fixed, as are the atoms at its second interface, 12.8 Å away through the Ir and 10.0 Å on the other side. The perfect crystal's cell has 108 sites, and meshes that are about as dense. A learned potential proposed the defect's forms and the hops between them, some of several atoms at once, from 4.5 Å into the Ir, where heights are negative, to 1.0 Å beyond the interface. The guest wasn't tried on the sites of the TaN or inside that, where it may lie lower. An optimiser of ours then relaxed on r²SCAN's forces the forms that might be lowest, and the forms and saddles of the lowest routes, aiming at 0.03 eV/Å, on 4 k-points and with a Gaussian smearing of 0.25 eV. Those runs had no spin. It passed by those of the host's hops that the potential, corrected by the case's DFT results, put about 0.3 eV or more under their route's top. Hops in which atoms pass from site to site in a ring round the cell were left out. Each relaxed hop was traced from end to end, in steps that move no atom by more than about 1 Å, so a short one may have no points but its ends and its top. No frequencies were calculated. Each energy is a single point on 25 k-points, with a search for lower electronic states, extrapolated from a smearing of 0.15 eV. There the program solves a few k-points and interpolates to the rest, and the search's trials take a coarser mesh. The other methods are such single points on r²SCAN's deciding structures, on 25 k-points, scaled to their own volume of Ir: PBEsol (510 eV, lengths × 0.9959) and RPBE (510 eV, lengths × 1.011). Lengths, charges and moments are r²SCAN's. A route is a chain of hops that carries F on without end, at least partly along the named direction, and its migration barrier is its highest point over that defect's lowest form. A guest and its vacancy or extra atom travel together, within about half the cell's width, so routes on which they part are left out. Each activation energy counts from the lowest state in its own cell, so where the interface binds the mover it can have a higher one than the crystal and still carry more. An activation energy adds the cost of forming that defect from the lowest state of F in the same cell, with the host's atoms taken from or given to the perfect crystal.", "known_errors": "In random cases without a gap, a second search, twice as hard and on another potential, changed the easiest direction's value by 0.03 eV on average (2% of the mean value), and by over 0.1 eV in 4 of 32, and the other direction's by 0.02 eV on average (1% of the mean value), and by over 0.1 eV in 3 of 32. In tests, mostly of metals' grain boundaries, a new search in a cell of about twice the area changed the easiest direction's value by 0.15 eV on average (8% of the mean value), and by over 0.1 eV in 7 of 12, and the other direction's by 0.13 eV on average (6% of the mean value), and by over 0.1 eV in 3 of 11. One ordered boundary or interface at 0 K isn't a real one, which is more disordered and has many routes.", "lab_check": "This sort missed its lab check, of activation energies along wires' interfaces. Differences between liners or caps were off by 0.39 eV, or 128% of their measured size. Real liners and caps are often amorphous, and ours are crystals.", "clean_interface": {"method": "r²SCAN", "surface_cells_of_wire_and_partner": [16, 13], "angle_between_their_shortest_lattice_vectors_deg": 13.9, "wire_strain_percent": 0, "partner_principal_strains_percent": [2.7, 2.7], "wire_thickness_A": 12.8, "partner_thickness_A": 10.0, "wire_atoms_in_a_full_layer": 16, "wire_atoms_added_at_the_interface": -3, "wires_outer_layers": [{"atoms": 13, "spacing_from_the_partners_first_layer_A": 1.84}], "pairs_across_the_interface": {"Ir-N": {"shortest_A": 1.97, "within_2.54_A": {"pairs_per_nm2": 12.7, "mean_A": 1.99}}, "Ir-Ta": {"shortest_A": 3.02, "within_3.73_A": {"pairs_per_nm2": 28.3, "mean_A": 3.42}}}, "work_of_separation_J_m2": 2.95, "parted_face": "The faces keep the interface's own arrangement or number of atoms, so they aren't both perfect.", "work_of_adhesion_against_a_perfect_face_J_m2": 2.29, "work_of_parting_one_layer_within_the_wire_J_m2": 4.73, "found_by": "learned potentials' searches over translations and the number of the wire's atoms, with the lowest forms relaxed in r²SCAN. The orientation and termination were chosen, and the interface was kept sharp."}, "in_the_perfect_crystal": [{"defect": "F on a site", "searched": {"PET-MAD": {"starts": 5, "forms": 2}, "r²SCAN": {"forms": 1}}, "forms": [{"form": "A", "F": {"neighbours_A": {"Ir": [2.34, 2.34, 2.34]}, "next_atom_beyond_those_A": 2.79, "Voronoi_volume_A3": 14.2, "from_the_nearest_Ir_site_A": 0.56, "Bader_charge_e": -0.66}, "over_the_lowest_form_eV": {"r²SCAN": 0.0}}], "lowest_form_over_the_lowest_state_of_F_here_eV": {"r²SCAN": 0.0, "PBEsol": 0.0, "RPBE": 0.0}}, {"defect": "F in place of Ir, with one Ir vacancy", "searched": {"PET-MAD": {"starts": 24, "forms": 6, "paths": 113}, "r²SCAN": {"forms": 1, "paths": 1, "further_tops_looked_at": 3}}, "forms": [{"form": "A", "F": {"neighbours_A": {"Ir": [2.09, 2.09]}, "next_atom_beyond_those_A": 2.74, "Voronoi_volume_A3": 17.2, "from_the_nearest_Ir_site_A": 1.43, "Bader_charge_e": -0.64}, "emptiest_Ir_site_before_it_was_emptied": {"neighbours_A": {"Ir": [2.72, 2.72, 2.72, 2.72, 2.72, 2.72, 2.72, 2.72, 2.72, 2.72, 2.72, 2.72]}, "next_atom_beyond_those_A": 3.84, "Voronoi_volume_A3": 14.2}, "nearest_atom_to_that_site_now_A": 1.43, "F_to_that_A": 1.43, "over_the_lowest_form_eV": {"r²SCAN": 0.0}}], "lowest_form_over_the_lowest_state_of_F_here_eV": {"r²SCAN": 0.3, "PBEsol": 0.64, "RPBE": 0.31}, "main_hops": [{"hop": 1, "between_forms": ["A", "A"], "atoms_that_move_A": [["Ir", 2.79], ["F", 1.5]], "F_at_the_top": {"neighbours_A": {"Ir": [2.04]}, "next_atom_beyond_those_A": 2.57, "Voronoi_volume_A3": 13.5, "Bader_charge_e": -0.67}, "top_over_its_two_ends_eV": {"r²SCAN": [2.64, 2.64]}, "top_over_the_lowest_form_eV": {"r²SCAN": 2.64}}], "lowest_route_in_any_direction": {"hops_in_a_repeat": 4, "repeat_A": 2.72, "highest_hop": 1, "migration_barrier_eV": {"r²SCAN": 2.64, "PBEsol": 2.63, "RPBE": 2.5}}}, {"defect": "F as an interstitial", "searched": {"PET-MAD": {"starts": 23, "forms": 2, "paths": 10}, "r²SCAN": {"forms": 1, "paths": 2, "further_tops_looked_at": 2}}, "forms": [{"form": "A", "F": {"neighbours_A": {"Ir": [2.01, 2.01, 2.01, 2.01]}, "next_atom_beyond_those_A": 3.17, "Voronoi_volume_A3": 11.3, "Bader_charge_e": -0.66}, "over_the_lowest_form_eV": {"r²SCAN": 0.0}}], "lowest_form_over_the_lowest_state_of_F_here_eV": {"r²SCAN": 2.28, "PBEsol": 2.54, "RPBE": 2.42}, "main_hops": [{"hop": 1, "between_forms": ["A", "A"], "atoms_that_move_A": [["F", 1.92]], "F_at_the_top": {"neighbours_A": {"Ir": [1.98, 2.0, 2.21, 2.22, 2.44, 2.45]}, "next_atom_beyond_those_A": 2.9, "Voronoi_volume_A3": 10.4, "Bader_charge_e": -0.69}, "top_over_its_two_ends_eV": {"r²SCAN": [1.59, 1.59]}, "top_over_the_lowest_form_eV": {"r²SCAN": 1.59}}], "lowest_route_in_any_direction": {"hops_in_a_repeat": 2, "repeat_A": 2.72, "highest_hop": 1, "migration_barrier_eV": {"r²SCAN": 1.59, "PBEsol": 1.3, "RPBE": 1.27}}}], "at_the_interface": [{"defect": "F on a site", "searched": {"PET-MAD": {"starts": 45, "forms": 29}, "r²SCAN": {"forms": 1}}, "forms": [{"form": "A", "F": {"height_A": -1.21, "neighbours_A": {"Ir": [1.95], "N": [2.26]}, "next_atom_beyond_those_A": 3.19, "Voronoi_volume_A3": 19.7, "from_the_nearest_Ir_site_A": 1.26, "Bader_charge_e": -0.62}, "over_the_lowest_form_eV": {"r²SCAN": 0.0}}], "lowest_form_over_the_lowest_state_of_F_here_eV": {"r²SCAN": 0.0, "PBEsol": 0.0, "RPBE": 0.0}}, {"defect": "F in place of Ir, with one Ir vacancy", "not_calculated": "The learned potential put this defect's forms, and any routes that it found, over 1 eV above another's."}, {"defect": "F as an interstitial", "searched": {"PET-MAD": {"starts": 224, "forms": 148, "paths": 686}, "r²SCAN": {"forms": 18, "paths": 12, "further_tops_looked_at": 41}}, "forms": [{"form": "A", "F": {"height_A": -0.88, "neighbours_A": {"Ir": [2.02, 2.49, 2.61, 2.73], "N": [2.35, 2.5]}, "next_atom_beyond_those_A": 3.07, "Voronoi_volume_A3": 15.4, "Bader_charge_e": -0.66}, "over_the_lowest_form_eV": {"r²SCAN": 0.0}}, {"form": "B", "F": {"height_A": -1.1, "neighbours_A": {"Ir": [2.09, 2.12]}, "next_atom_beyond_those_A": 2.46, "Voronoi_volume_A3": 15.6, "Bader_charge_e": -0.64}, "atoms_between_sites": ["F", "Ir"], "host_atoms_well_off_their_sites": 1, "over_the_lowest_form_eV": {"r²SCAN": 0.05}}, {"form": "C", "F": {"height_A": -1.11, "neighbours_A": {"Ir": [2.09, 2.11]}, "next_atom_beyond_those_A": 2.43, "Voronoi_volume_A3": 15.5, "Bader_charge_e": -0.64}, "atoms_between_sites": ["F", "Ir", "Ir"], "host_atoms_well_off_their_sites": 2, "over_the_lowest_form_eV": {"r²SCAN": 0.18}}, {"form": "D", "F": {"height_A": -0.95, "neighbours_A": {"Ir": [2.1, 2.36, 2.43], "N": [2.42, 2.51]}, "next_atom_beyond_those_A": 2.82, "Voronoi_volume_A3": 15.5, "Bader_charge_e": -0.66}, "atoms_between_sites": ["F", "Ir", "Ir", "Ir"], "host_atoms_well_off_their_sites": 3, "over_the_lowest_form_eV": {"r²SCAN": 0.39}}, {"form": "E", "F": {"height_A": -0.99, "neighbours_A": {"Ir": [2.19, 2.28, 2.34], "N": [2.44, 2.63]}, "next_atom_beyond_those_A": 2.89, "Voronoi_volume_A3": 15.5, "Bader_charge_e": -0.66}, "atoms_between_sites": ["F", "Ir", "Ir", "Ir"], "host_atoms_well_off_their_sites": 3, "over_the_lowest_form_eV": {"r²SCAN": 0.65}}, {"form": "F", "F": {"height_A": -0.2, "neighbours_A": {"Ta": [2.08], "N": [2.22, 2.33, 2.36], "Ir": [2.39, 2.68, 2.73, 2.74]}, "next_atom_beyond_those_A": 3.15, "Voronoi_volume_A3": 13.7, "Bader_charge_e": -0.69}, "atoms_between_sites": ["F", "Ir"], "host_atoms_well_off_their_sites": 1, "over_the_lowest_form_eV": {"r²SCAN": 0.91}}, {"form": "G", "F": {"height_A": -0.87, "neighbours_A": {"Ir": [2.0, 2.61, 2.61, 2.74], "N": [2.32, 2.52]}, "next_atom_beyond_those_A": 3.07, "Voronoi_volume_A3": 15.2, "Bader_charge_e": -0.65}, "atoms_between_sites": ["F", "Ir", "Ir", "Ir", "Ir"], "host_atoms_well_off_their_sites": 4, "over_the_lowest_form_eV": {"r²SCAN": 0.93}}], "lowest_form_over_the_lowest_state_of_F_here_eV": {"r²SCAN": 0.29, "PBEsol": 0.15, "RPBE": 0.63}, "main_hops": [{"hop": 1, "between_forms": ["G", "E"], "atoms_that_move_A": [["Ir", 1.87], ["F", 1.1]], "F_at_the_top": {"height_A": -1.03, "neighbours_A": {"Ir": [2.09, 2.3, 2.55], "N": [2.48, 2.73]}, "next_atom_beyond_those_A": 2.75, "Voronoi_volume_A3": 14.9, "Bader_charge_e": -0.66}, "top_over_its_two_ends_eV": {"r²SCAN": [0.48, 0.76]}, "top_over_the_lowest_form_eV": {"r²SCAN": 1.41}}, {"hop": 2, "between_forms": ["F", "C"], "atoms_that_move_A": [["Ir", 2.13], ["F", 1.46]], "F_at_the_top": {"height_A": -0.27, "neighbours_A": {"Ir": [2.18, 2.46, 2.65, 2.84], "Ta": [2.22], "N": [2.25, 2.31, 2.39]}, "next_atom_beyond_those_A": 3.14, "Voronoi_volume_A3": 12.9, "Bader_charge_e": -0.69}, "top_over_its_two_ends_eV": {"r²SCAN": [0.56, 1.29]}, "top_over_the_lowest_form_eV": {"r²SCAN": 1.47}}, {"hop": 3, "between_forms": ["G", "D"], "atoms_that_move_A": [["F", 2.41], ["Ir", 2.07]], "F_at_the_top": {"height_A": -0.81, "neighbours_A": {"Ir": [2.1, 2.18]}, "next_atom_beyond_those_A": 2.44, "Voronoi_volume_A3": 13.9, "Bader_charge_e": -0.67}, "top_over_its_two_ends_eV": {"r²SCAN": [0.63, 1.18]}, "top_over_the_lowest_form_eV": {"r²SCAN": 1.56}}, {"hop": 4, "between_forms": ["F", "E"], "atoms_that_move_A": [["Ir", 2.0], ["Ir", 1.99], ["F", 1.45]], "F_at_the_top": {"height_A": -0.82, "neighbours_A": {"Ir": [2.13, 2.26, 2.27, 2.57], "N": [2.4, 2.48]}, "next_atom_beyond_those_A": 2.77, "Voronoi_volume_A3": 13.7, "Bader_charge_e": -0.67}, "top_over_its_two_ends_eV": {"r²SCAN": [0.74, 1.01]}, "top_over_the_lowest_form_eV": {"r²SCAN": 1.66}}], "lowest_route_along_[-101]": {"hops_in_a_repeat": 11, "repeat_A": {"[-101]": 5.44, "[1-21]": 9.42}, "highest_hop": 4, "migration_barrier_eV": {"r²SCAN": 1.66, "PBEsol": 1.94, "RPBE": 1.57}}, "lowest_route_along_[1-21]": {"hops_in_a_repeat": 11, "repeat_A": {"[-101]": 5.44, "[1-21]": 9.42}, "highest_hop": 4, "migration_barrier_eV": {"r²SCAN": 1.66, "PBEsol": 1.94, "RPBE": 1.57}}}], "result": {"in the perfect crystal": {"carried_in_r²SCAN_by": "F in place of Ir, with one Ir vacancy", "activation_energy_eV": {"r²SCAN": 2.94, "PBEsol": 3.27, "RPBE": 2.81}}, "along [-101]": {"carried_in_r²SCAN_by": "F as an interstitial", "activation_energy_eV": {"r²SCAN": 1.95, "PBEsol": 2.09, "RPBE": 2.2}}, "along [1-21]": {"carried_in_r²SCAN_by": "F as an interstitial", "activation_energy_eV": {"r²SCAN": 1.95, "PBEsol": 2.09, "RPBE": 2.2}}, "segregation_energy_eV_negative_if_bound": {"r²SCAN": -3.33, "PBEsol": -3.27, "RPBE": -3.43}, "easiest_top_over_the_lowest_state_in_the_perfect_crystal_eV": {"r²SCAN": -1.38, "PBEsol": -1.18, "RPBE": -1.23}, "easiest_direction_less_the_perfect_crystal_eV": {"r²SCAN": -0.99, "PBEsol": -1.19, "RPBE": -0.61}, "agreement": "The methods agree on the sign. In r²SCAN, PBEsol and RPBE the activation energy is lower along the interface. They span 0.58 eV, or 49% of the largest.", "with_the_segregation_energy_counted": {"about": "That difference plus the segregation energy is the change in the activation energy of the flux of F, while it's dilute and in equilibrium with the perfect crystal. A strongly bound one soon fills its sites, and then gains less.", "easiest_direction_less_the_perfect_crystal_eV": {"r²SCAN": -4.32, "PBEsol": -4.45, "RPBE": -4.04}, "agreement": "The methods agree on the sign. In r²SCAN, PBEsol and RPBE that flux has a lower activation energy along the interface. They span 0.41 eV, or 9% of the largest."}, "log10_rates": {"about": "The common logarithm of (kT/h) exp(−E/kT), per second, with that activation energy as E. The prefactor is assumed, and entropies and correlation are left out, so it may be off by a few powers of ten.", "at_100_C": {"easiest direction": {"r²SCAN": -13.4, "PBEsol": -15.3, "RPBE": -16.8, "spread": 3.4}, "perfect crystal": {"r²SCAN": -26.8, "PBEsol": -31.3, "RPBE": -25.1, "spread": 6.2}}, "at_400_C": {"easiest direction": {"r²SCAN": -1.5, "PBEsol": -2.5, "RPBE": -3.3, "spread": 1.8}, "perfect crystal": {"r²SCAN": -8.9, "PBEsol": -11.3, "RPBE": -7.9, "spread": 3.4}}}}, "structures": {"of": "F as an interstitial, at the interface, relaxed in r²SCAN", "cell_A": [[10.8748, 0.0, 0.0], [-5.4374, 9.4178, 0.0], [-0.4424, 0.3898, 22.8331]], "interface_at_z_A": 11.42, "symbols": "Ir Ir Ir Ir Ir Ir Ir Ir Ir Ir Ir Ir Ir Ir Ir Ir Ta Ta Ta Ta Ta Ta Ta Ta Ta Ta Ta Ta Ta N N N N N N N N N N N N N Ir Ir Ir Ir Ir Ir Ir Ir Ir Ir Ir Ir Ir Ir Ir Ir Ir Ir Ir Ir Ir Ir Ir Ir Ir Ir Ir Ir Ir Ir Ir Ir Ir Ir Ir Ir Ir Ir Ir Ir Ir Ir Ir Ir Ir Ir Ir Ir Ir Ir Ir Ir Ir Ir Ir Ir Ir Ir Ir Ir Ir Ir Ir Ir Ir Ir Ir Ir Ir Ir Ir Ir Ir Ir Ir Ir Ir N N N N N N N N N N N N N Ta Ta Ta Ta Ta Ta Ta Ta Ta Ta Ta Ta Ta N N N N N N N N N N N N N Ta Ta Ta Ta Ta Ta Ta Ta Ta Ta Ta Ta Ta N N N N N N N N N N N N N F", "lowest_form_A": [[-0.43, 0.52, 22.31], [-1.57, 2.99, 22.34], [-3.02, 5.28, 22.33], [-4.5, 7.58, 22.34], [2.23, 0.54, 22.32], [1.05, 2.86, 22.46], [-0.28, 5.34, 22.25], [-1.76, 7.7, 22.26], [5.24, 0.46, 22.2], [3.84, 2.7, 22.31], [2.41, 5.04, 22.28], [1.03, 7.58, 22.39], [7.89, 0.48, 22.34], [6.6, 2.84, 22.31], [5.12, 5.13, 22.32], [3.67, 7.46, 22.26], [4.24, 8.22, 19.28], [6.31, 6.03, 19.2], [-3.7, 8.93, 19.24], [8.37, 3.82, 19.23], [-1.63, 6.71, 19.24], [-0.82, 9.67, 19.27], [-0.36, 1.66, 19.29], [0.43, 4.55, 19.25], [1.27, 7.48, 19.29], [7.55, 0.94, 19.28], [2.52, 2.43, 19.24], [3.36, 5.34, 19.24], [5.44, 3.14, 19.21], [6.0, 7.68, 20.37], [-2.93, 5.48, 20.34], [-2.02, 8.35, 20.38], [-0.93, 3.29, 20.42], [-0.01, 6.17, 20.42], [0.79, 9.21, 20.48], [1.41, 1.15, 20.45], [2.12, 4.19, 20.41], [3.01, 7.04, 20.4], [9.27, 0.47, 20.51], [4.17, 2.06, 20.4], [5.05, 4.89, 20.34], [7.04, 2.67, 20.37], [-4.0, 8.74, 1.68], [0.12, 1.69, 1.72], [-1.23, 4.09, 1.68], [-2.61, 6.41, 1.66], [-1.25, 8.75, 1.64], [2.86, 1.65, 1.7], [1.49, 4.05, 1.7], [0.11, 6.41, 1.68], [1.5, 8.75, 1.68], [5.6, 1.66, 1.65], [4.22, 3.99, 1.66], [2.84, 6.35, 1.66], [4.2, 8.73, 1.68], [8.32, 1.71, 1.68], [6.94, 4.04, 1.65], [5.54, 6.36, 1.66], [-2.58, 7.96, 3.88], [1.49, 0.9, 3.91], [0.12, 3.26, 3.9], [-1.24, 5.62, 3.9], [0.14, 7.97, 3.9], [4.22, 0.89, 3.87], [2.86, 3.23, 3.88], [1.5, 5.59, 3.89], [2.86, 7.95, 3.87], [6.93, 0.89, 3.88], [5.57, 3.24, 3.88], [4.21, 5.58, 3.88], [5.55, 7.95, 3.89], [9.64, 0.9, 3.9], [8.28, 3.26, 3.88], [6.92, 5.6, 3.88], [-1.23, 7.18, 6.1], [2.86, 0.12, 6.1], [1.48, 2.47, 6.12], [0.12, 4.82, 6.11], [1.5, 7.17, 6.09], [5.58, 0.11, 6.12], [4.21, 2.46, 6.12], [2.84, 4.8, 6.1], [4.22, 7.16, 6.09], [2.85, 9.52, 6.1], [6.93, 2.46, 6.12], [5.57, 4.8, 6.11], [-3.94, 7.18, 6.09], [0.13, 0.11, 6.1], [-1.24, 2.47, 6.12], [-2.6, 4.82, 6.12], [0.14, 6.4, 8.25], [-1.18, 8.78, 8.33], [2.84, 1.71, 8.33], [1.44, 4.05, 8.34], [2.89, 6.34, 8.25], [1.5, 8.68, 8.33], [5.58, 1.67, 8.35], [4.19, 4.0, 8.35], [5.6, 6.34, 8.32], [4.22, 8.7, 8.29], [8.25, 1.65, 8.34], [6.9, 4.02, 8.34], [-2.54, 6.45, 8.33], [-3.93, 8.77, 8.3], [0.08, 1.69, 8.33], [-1.28, 4.08, 8.37], [-1.02, 5.89, 10.5], [-2.5, 8.09, 10.45], [4.21, 1.09, 10.5], [2.64, 3.33, 10.52], [4.44, 5.4, 10.52], [2.97, 7.75, 10.43], [6.88, 0.63, 10.55], [8.0, 3.09, 10.53], [5.63, 7.92, 10.46], [9.57, 0.76, 10.47], [7.16, 5.64, 10.52], [1.42, 0.94, 10.46], [-0.1, 3.27, 10.51], [5.85, 7.79, 12.43], [-2.98, 5.54, 12.37], [-2.14, 8.4, 12.38], [-0.74, 3.31, 12.38], [-0.11, 6.22, 12.32], [0.9, 9.19, 12.28], [1.29, 1.16, 12.42], [2.14, 4.06, 12.31], [2.96, 7.16, 12.36], [9.29, 0.51, 12.43], [4.24, 1.92, 12.3], [5.01, 4.82, 12.31], [7.13, 2.69, 12.29], [4.19, 8.22, 13.56], [6.25, 6.02, 13.49], [-3.73, 8.93, 13.55], [8.39, 3.84, 13.48], [-1.68, 6.72, 13.5], [-0.8, 9.64, 13.45], [-0.38, 1.7, 13.56], [0.46, 4.6, 13.46], [1.22, 7.47, 13.44], [7.54, 0.98, 13.48], [2.57, 2.41, 13.48], [3.34, 5.35, 13.44], [5.46, 3.14, 13.47], [5.88, 7.72, 15.01], [-2.91, 5.52, 14.97], [-2.06, 8.44, 14.99], [-0.81, 3.36, 14.99], [0.02, 6.26, 14.97], [0.85, 9.16, 14.95], [1.29, 1.2, 15.01], [2.12, 4.11, 14.96], [2.94, 7.0, 14.98], [9.21, 0.48, 15.02], [4.21, 1.92, 14.96], [5.03, 4.83, 14.95], [7.13, 2.64, 14.96], [4.2, 8.2, 16.4], [6.29, 6.03, 16.36], [-3.73, 8.93, 16.39], [8.39, 3.84, 16.37], [-1.65, 6.75, 16.37], [-0.81, 9.65, 16.37], [-0.39, 1.68, 16.41], [0.44, 4.58, 16.36], [1.27, 7.48, 16.37], [7.55, 0.95, 16.39], [2.54, 2.41, 16.37], [3.36, 5.31, 16.35], [5.46, 3.13, 16.35], [5.88, 7.72, 17.77], [-2.9, 5.54, 17.74], [-2.05, 8.45, 17.76], [-0.82, 3.36, 17.77], [0.03, 6.27, 17.78], [0.86, 9.17, 17.8], [1.29, 1.2, 17.78], [2.1, 4.11, 17.76], [2.93, 7.0, 17.78], [9.23, 0.47, 17.82], [4.2, 1.93, 17.76], [5.03, 4.83, 17.74], [7.13, 2.63, 17.76], [6.83, -2.93, 10.54]], "top_of_the_easiest_route_A": [[-0.43, 0.52, 22.31], [-1.57, 2.99, 22.34], [-3.02, 5.28, 22.33], [-4.5, 7.58, 22.34], [2.23, 0.54, 22.32], [1.05, 2.86, 22.46], [-0.28, 5.34, 22.25], [-1.76, 7.7, 22.26], [5.24, 0.46, 22.2], [3.84, 2.7, 22.31], [2.41, 5.04, 22.28], [1.03, 7.58, 22.39], [7.89, 0.48, 22.34], [6.6, 2.84, 22.31], [5.12, 5.13, 22.32], [3.67, 7.46, 22.26], [4.24, 8.22, 19.28], [6.31, 6.03, 19.2], [-3.7, 8.93, 19.24], [8.37, 3.82, 19.23], [-1.63, 6.71, 19.24], [-0.82, 9.67, 19.27], [-0.36, 1.66, 19.29], [0.43, 4.55, 19.25], [1.27, 7.48, 19.29], [7.55, 0.94, 19.28], [2.52, 2.43, 19.24], [3.36, 5.34, 19.24], [5.44, 3.14, 19.21], [6.0, 7.68, 20.37], [-2.93, 5.48, 20.34], [-2.02, 8.35, 20.38], [-0.93, 3.29, 20.42], [-0.01, 6.17, 20.42], [0.79, 9.21, 20.48], [1.41, 1.15, 20.45], [2.12, 4.19, 20.41], [3.01, 7.04, 20.4], [9.27, 0.47, 20.51], [4.17, 2.06, 20.4], [5.05, 4.89, 20.34], [7.04, 2.67, 20.37], [-4.0, 8.76, 1.68], [0.12, 1.72, 1.71], [-1.23, 4.11, 1.67], [-2.61, 6.44, 1.65], [-1.25, 8.78, 1.63], [2.86, 1.68, 1.7], [1.49, 4.08, 1.68], [0.1, 6.44, 1.67], [1.5, 8.77, 1.67], [5.6, 1.68, 1.65], [4.22, 4.02, 1.66], [2.84, 6.37, 1.67], [4.2, 8.75, 1.68], [8.31, 1.73, 1.67], [6.94, 4.06, 1.65], [5.53, 6.38, 1.66], [-2.59, 8.0, 3.88], [1.47, 0.94, 3.9], [0.12, 3.31, 3.89], [-1.25, 5.66, 3.89], [0.14, 8.01, 3.87], [4.22, 0.93, 3.86], [2.85, 3.27, 3.87], [1.48, 5.64, 3.89], [2.86, 8.0, 3.87], [6.94, 0.94, 3.88], [5.58, 3.28, 3.87], [4.2, 5.62, 3.88], [5.56, 7.99, 3.89], [9.64, 0.95, 3.88], [8.28, 3.3, 3.87], [6.92, 5.64, 3.88], [-1.23, 7.25, 6.08], [2.85, 0.18, 6.07], [1.48, 2.53, 6.09], [0.12, 4.89, 6.1], [1.49, 7.24, 6.07], [5.57, 0.18, 6.07], [4.2, 2.52, 6.07], [2.84, 4.87, 6.1], [4.22, 7.22, 6.1], [2.86, 9.58, 6.1], [6.93, 2.53, 6.12], [5.57, 4.87, 6.13], [-3.94, 7.23, 6.09], [0.14, 0.17, 6.1], [-1.24, 2.53, 6.1], [-2.6, 4.88, 6.12], [0.17, 6.51, 8.31], [-1.19, 8.88, 8.29], [2.82, 1.79, 8.3], [1.42, 4.13, 8.33], [2.77, 6.45, 8.23], [1.48, 8.84, 8.2], [5.56, 1.77, 8.29], [4.13, 4.08, 8.3], [5.59, 6.41, 8.35], [4.23, 8.77, 8.3], [8.26, 1.74, 8.34], [6.9, 4.07, 8.37], [-2.53, 6.49, 8.3], [-3.91, 8.82, 8.28], [0.08, 1.77, 8.29], [-1.27, 4.15, 8.34], [-0.9, 5.93, 10.52], [-2.44, 8.14, 10.45], [4.16, 1.16, 10.47], [2.63, 3.38, 10.5], [4.73, 5.04, 10.54], [3.42, 7.1, 10.53], [5.66, -1.01, 10.52], [8.05, 3.16, 10.55], [5.75, 8.06, 10.46], [9.65, 0.92, 10.46], [7.24, 5.72, 10.52], [1.42, 1.02, 10.44], [-0.11, 3.34, 10.49], [5.87, 7.75, 12.42], [-2.94, 5.51, 12.36], [-2.16, 8.33, 12.42], [-0.72, 3.27, 12.38], [-0.02, 6.17, 12.31], [0.76, 9.08, 12.34], [1.3, 1.12, 12.43], [2.16, 4.01, 12.33], [2.9, 6.92, 12.38], [9.3, 0.47, 12.39], [4.24, 1.84, 12.32], [5.06, 4.67, 12.39], [7.19, 2.58, 12.24], [4.17, 8.15, 13.52], [6.26, 5.96, 13.49], [-3.75, 8.87, 13.56], [8.4, 3.78, 13.48], [-1.65, 6.66, 13.51], [-0.83, 9.57, 13.51], [-0.39, 1.64, 13.56], [0.47, 4.53, 13.48], [1.24, 7.42, 13.48], [7.54, 0.88, 13.47], [2.57, 2.34, 13.5], [3.37, 5.25, 13.5], [5.52, 3.03, 13.49], [5.87, 7.68, 15.0], [-2.91, 5.49, 14.97], [-2.07, 8.39, 15.01], [-0.81, 3.32, 15.0], [0.02, 6.22, 14.98], [0.85, 9.12, 14.98], [1.29, 1.16, 15.02], [2.13, 4.06, 14.97], [2.94, 6.96, 14.99], [9.22, 0.43, 15.0], [4.21, 1.87, 14.98], [5.05, 4.78, 14.98], [7.15, 2.59, 14.96], [4.2, 8.17, 16.39], [6.3, 5.99, 16.36], [-3.74, 8.9, 16.4], [8.39, 3.81, 16.36], [-1.65, 6.71, 16.37], [-0.81, 9.62, 16.39], [-0.39, 1.65, 16.41], [0.44, 4.54, 16.37], [1.27, 7.45, 16.38], [7.55, 0.92, 16.38], [2.54, 2.38, 16.38], [3.37, 5.28, 16.37], [5.46, 3.09, 16.36], [5.88, 7.7, 17.77], [-2.9, 5.51, 17.74], [-2.05, 8.43, 17.77], [-0.81, 3.34, 17.78], [0.03, 6.24, 17.78], [0.86, 9.15, 17.81], [1.29, 1.18, 17.78], [2.1, 4.09, 17.76], [2.94, 6.98, 17.78], [9.23, 0.45, 17.81], [4.2, 1.91, 17.77], [5.03, 4.81, 17.74], [7.13, 2.6, 17.76], [2.42, 8.97, 10.6]]}, "run_times": ["search for forms and paths on the learned potential PET-MAD, 22 runs (107 to 185 atoms): 2 to 2,054 s each on 8 vCPUs (AMD EPYC, Intel Xeon).", "search for forms and paths on the learned potential PET-MAD, 2 runs (183 to 185 atoms): 10,384 to 13,363 s each on 16 vCPUs (AMD EPYC).", "force constants on the learned potential PET-MAD, from which DFT's optimiser starts, 12 runs (184 to 185 atoms): 87 to 221 s each on 8 vCPUs (AMD EPYC, Intel Xeon).", "r²SCAN relaxations of forms, paths and saddles in the DFT code, 17 runs (184 to 185 atoms): 24 to 183 s each on one H100.", "r²SCAN single point, with a search for lower electronic states, in the DFT code, 16 runs (107 to 185 atoms): 45 to 87 s each on one H100.", "PBEsol stresses of the perfect crystal, for its lattice, in the DFT code (1 atoms): 5 s on 16 vCPUs (AMD EPYC).", "PBEsol single point, with a search for lower electronic states, in the DFT code, 9 runs (107 to 185 atoms): 24 to 46 s each on one H100.", "RPBE stresses of the perfect crystal, for its lattice, in the DFT code (1 atoms): 5 s on 16 vCPUs (AMD EPYC).", "RPBE single point, with a search for lower electronic states, in the DFT code, 9 runs (107 to 185 atoms): 27 to 45 s each on one H100.", "r²SCAN single point, with a search for lower electronic states, in the DFT code, 2 runs (108 to 184 atoms): 49 to 62 s each on one H200.", "r²SCAN relaxations of forms, paths and saddles in the DFT code, 9 runs (107 to 109 atoms): 158 to 3,020 s each on 8 vCPUs (AMD EPYC 9755, Intel Xeon).", "r²SCAN single point, with a search for lower electronic states, in the DFT code (108 atoms): 1,274 s on 16 vCPUs (Intel Xeon).", "PBEsol single point, with a search for lower electronic states, in the DFT code (108 atoms): 143 s on 16 vCPUs (Intel Xeon).", "RPBE single point, with a search for lower electronic states, in the DFT code (108 atoms): 128 s on 16 vCPUs (AMD EPYC).", "PBEsol single point, with a search for lower electronic states, in the DFT code (108 atoms): 22 s on one H200.", "RPBE single point, with a search for lower electronic states, in the DFT code (108 atoms): 22 s on one H200."]}